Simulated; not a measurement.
{"formula": "RbAu", "space_group": "Pm-3m", "property": "surface energy and band edges", "of": {"face": "(1 1 0)", "termination": "RbAu, with RbAu at 2.90 Å beneath it as cut"}, "method": {"name": "r²SCAN on a slab, with HSE06 for the band edges that are marked so", "program": "dft", "known_error": "In our tests on ten faces, ionisation energies were on average 0.4 eV off in HSE06 and 0.8 in r²SCAN, and up to 1.1 and 1.7 too low (MgO), and seven faces' affinities 0.3 and 0.4 eV off on average, and up to 0.9 and 1.2; the surface energy is untested."}, "notes": ["The cut breaks 16.8 Rb–Au (3.55 Å) and 8.4 Rb–Rb (4.10 Å) bonds per nm², for the two new faces together.", "The slab is bare and stoichiometric. A learned potential (PET-OMat) chose its cut and starting positions, from which r²SCAN relaxed it, with its middle held. A reconstruction may have been missed.", "The values leave out spin–orbit coupling.", "The remaining notes are on the crystal's structure and ground state.", "A real form can lie above another if it is made at high pressure or temperature. DFT can also misrank two forms, as r²SCAN puts rutile above anatase, and hcp Co above bcc.", "In an intermetallic compound, boride, carbide or silicide of a transition metal, the gap in r²SCAN can be too wide as well as too narrow."], "caution": "The crystal's structure or ground state is in some doubt; see the notes after the results.", "structure": {"cell": {"a": 4.098}, "sites": [["Rb", "1a", 0, 0, 0], ["Au", "1b", 0.5, 0.5, 0.5]], "relaxed_in": "r²SCAN", "starting_structure": "a measured one from the Crystallography Open Database", "slab": {"atoms": 14, "thickness_A": 20.3, "surface_cell": {"a": 4.1, "b": 5.8, "gamma": 90.0}}}, "values": {"surface_energy_J_per_m2": 0.21, "ionisation_energy_eV": 3.29, "electron_affinity_eV": 2.75, "ionisation_energy_hse06_eV": 3.04, "electron_affinity_hse06_eV": 2.73, "gap_at_face_eV": 0.53, "tensile_surface_stress_averaged_over_directions_N_per_m": 0.2, "outer_atoms_move_out_from_slab_middle_A": {"Rb": 0.01, "Au": -0.11}}, "ground_state": {"method": "r²SCAN", "program": "dft", "energy_above_hull_meV_per_atom": 24, "magnetic_order": "none"}, "notes_on_the_results": {"notes": ["The remaining notes are on the crystal's structure and ground state.", "The crystal lies 24 meV per atom above another structure of this formula, one from Alexandria in space group Cmcm."]}, "run_times": {"this_property": ["The learned potential PET-OMat, first guess at the structure, which DFT may not use (2 atoms): 7 s on 4 vCPUs (AMD EPYC).", "The learned potential PET-OMat, screening and relaxations of candidate slabs, 4 runs (at most 128 atoms): from 18 s (1 face) to 78 s (8 faces) on 16 vCPUs, summing to 2.2 min.", "r²SCAN relaxation in a fixed cell, 4 runs (cell with vacuum): from 13 s (10 atoms, 12 k-points, 4 steps) to 17 s (16 atoms, 9 k-points, 3 steps) on 4 vCPUs (AMD EPYC), summing to 60 s.", "r²SCAN relaxation in a fixed cell, 5 runs (cell with vacuum): from 14 s (24 atoms, 9 k-points, 3 steps) to 70 s (36 atoms, 6 k-points, 10 steps) on 16 vCPUs (AMD EPYC), summing to 2.1 min.", "r²SCAN single point, 18 runs: from 6 s (2 atoms, 180 k-points) to 38 s (24 atoms, 12 k-points, cell with vacuum) on 4 vCPUs (AMD EPYC), summing to 4.9 min.", "r²SCAN single point (36 atoms, 12 k-points, cell with vacuum): 33 s on 16 vCPUs (AMD EPYC).", "r²SCAN single point with band energies, 4 runs (cell with vacuum): from 20 s (24 atoms, 25 k-points, bands at 17 k-points) to 33 s (24 atoms, 12 k-points, bands at 22 k-points) on 16 vCPUs (AMD EPYC), summing to 97 s.", "r²SCAN single point with band energies, 2 runs (2 atoms, bands at 1 k-point): 3 s (5×5×5 k-mesh) and 4 s (256 k-points) on 4 vCPUs (AMD EPYC).", "HSE06 single point (2 atoms, 256 k-points): 4 s on 16 vCPUs (AMD EPYC).", "HSE06 single point, 4 runs (cell with vacuum): from 13 s (10 atoms, 12 k-points) to 30 s (18 atoms, 6 k-points) on 16 vCPUs (AMD EPYC), summing to 87 s.", "Together these used 2.6 vCPU-hours.", "These runs were for 5 cuts of its faces together."]}}